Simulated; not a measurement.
{"formula": "HgInGaSe4", "space_group": "I-4", "property": "electric field gradients and quadrupole couplings", "method": {"name": "r²SCAN+rVV10", "program": "dft", "known_error": "These runs use's own PAW data, which differ from the ground state's."}, "notes": ["The gradients are for atoms at rest. Vzz is the tensor's principal value of largest size. A coupling is the size of eQVzz/h, for the isotope's tabulated quadrupole moment Q (Stone, IAEA, INDC(NDS)-0833, 2021).", "Spin–orbit coupling is left out, which can move the gradients at and beside Hg and In. In our tests it moved some heavy elements' by next to nothing, and Bi's in Bi₂Se₃ by over half.", "We haven't compared a gradient at Hg with measurement, so the known error doesn't cover it.", "The remaining notes are on the crystal's structure and ground state.", "The gap in r²SCAN+rVV10 is typically 20 to 30% too narrow, by our tests.", "With spin–orbit coupling a gap in r²SCAN+rVV10 is usually too narrow, so it needn't be nearer the real one than the gap without."], "values": {"sites": {"Hg": {"Vzz_1e21_V_per_m2": 4.6, "asymmetry": 0.0, "Vzz_axis": "along c", "isotope": "201Hg", "quadrupole_coupling_size_MHz": 43.1, "highest_NQR_line_MHz": 21.5}, "In": {"Vzz_1e21_V_per_m2": 2.34, "asymmetry": 0.0, "isotope": "115In", "quadrupole_coupling_size_MHz": 43.8, "highest_NQR_line_MHz": 7.29}, "Ga": {"Vzz_1e21_V_per_m2": -1.37, "asymmetry": 0.0, "isotope": "69Ga", "quadrupole_coupling_size_MHz": 5.65, "highest_NQR_line_MHz": 2.83}, "Se": {"Vzz_1e21_V_per_m2": -14.6, "asymmetry": 0.5}}}, "structure": {"cell": {"a": 5.757, "c": 11.3}, "sites": [["Hg", "2a", 0, 0, 0], ["In", "2c", 0, 0.5, 0.25], ["Ga", "2b", 0, 0, 0.5], ["Se", "8g", 0.205, 0.2559, 0.6334]], "relaxed_in": "r²SCAN+rVV10", "starting_structure": "a calculated one from the Open Quantum Materials Database"}, "ground_state": {"method": "r²SCAN+rVV10", "program": "dft", "energy_above_hull_meV_per_atom": 0, "magnetic_order": "none"}, "run_times": {"this_property": ["r²SCAN+rVV10 single point with electric field gradients (7 atoms, 200 k-points): 25 s on 4 vCPUs (Intel Xeon)."]}}